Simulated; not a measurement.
{"step": "cyclo[CH(SiH2)CHCHCHCH]* → cyclo[CH(SiH)CHCHCHCH]* + H*", "face": "HfSi(210)", "about": "Part of a network of reactions for the thermal atomic layer deposition of HfSi on itself. The slab was cut from the crystal at rev-vdW-DF2's lattice (a = 6.878, b = 3.778, c = 5.234 Å), and is 6.0 Å thick, with its lowest 42% of atoms held and Si outermost. In rev-vdW-DF2 it had the lowest surface energy of 39 endings of 9 low-index faces that aren't polar, each in its smallest cell, at chemical potentials midway between those of the film's equilibria with its two neighbouring solids. In rev-vdW-DF2's tests of this slab with Cl, CO and an adatom, a finer k-mesh than the energies' moved an energy of adsorption by up to 0.004 eV (0.2%), a wider cell (where the site was the same) by 0.009 eV (0.5%), and more held layers by 0.07 eV (4.1%), where the percentages are of those energies' mean size.", "method": "Plane-wave PAW DFT in our DFT code. rev-vdW-DF2 made the structures and vibrations, from starts that learned potentials proposed, and r²SCAN+rVV10, optB88-vdW and RPBE are single points on those structures. optB88-vdW is close kin to rev-vdW-DF2, so their agreement shows little, and RPBE has no dispersion, so it binds large fragments too weakly. A star marks what is adsorbed. Each fragment is alone in its cell on a clean face, where a film that grows is crowded and rough. Energies are electronic, with no zero-point energy unless they say so. The slab is Hf24Si24, with its lowest 20 atoms held, in a cell of 1.07 nm² by 22.5 Å, with a dipole correction. Its k-mesh is 2×2 shifted for structures and 3×3 for energies, which are extrapolated from a Gaussian smearing of 0.2 eV. Each energy had a search for lower electronic states. rev-vdW-DF2's also tested for a magnet, and the other methods have spin only where it found one. Wavenumbers are with the slab held still, so by the reduced mass the stretch of a bond to one of its atoms is too low, by up to about half where that atom is much the lighter. Reactants and products are each at their lowest found, and apart, from runs that aren't among those timed here. Atoms count as bonded within 1.22 times the sum of their covalent radii plus 0.1 Å, and hollows of different stacking aren't told apart.", "search": "The learned potential PET-MAD began 18 scans and 40 guesses with the bonds half made, and refined the lowest, which it also tried at 24 other places. Another learned potential climbed from 32 copies of the lowest tops. DFT tried 3 of the lowest paths, and a lower one may exist. Moves between sites and conformers are taken to be faster than the step. One calculator jumped between all these structures, which is the likely cause of any warning on its trajectory's energy.", "known_errors": ["Against 15 barriers of small molecules on Ru, Rh, Ir and NiAl, derived from measurements (three are those of functionals that match molecular beams, one of them RPBE), the mean absolute error was 0.41 eV (46% of the mean size) in rev-vdW-DF2, 0.50 (55%) in r²SCAN+rVV10, 0.35 (39%) in optB88-vdW and 0.16 (18%) in RPBE. On average rev-vdW-DF2 put the 7 from the gas 0.56 eV (77%) too low, the 5 splittings on the surface 0.29 eV (31%) too low and the 3 recombinations 0.28 eV (22%) too high. In rev-vdW-DF2, 29 differences between them of over 0.2 eV (0.87 on average) were 58% off, and 86% had the right sign. So rev-vdW-DF2 missed our pass mark (0.2 eV and 25%, with differences under 50% off and 85% right in sign). RPBE met it. Trends between faces are barely tested. No measured case had a halogen, a precursor or a large ligand, or was on Mo or a silicide.", "A random 162 steps were searched again on PET-MAD alone, about three times as hard and from another seed. In rev-vdW-DF2 its top was over 0.1 eV lower (about 14% of a typical barrier) in 24, and that much higher in 11. Only 10 of the lower ones were converged saddles that lead to the products, and those were at most 0.5 eV lower.", "As a test of the program alone, VASP made r²SCAN+rVV10 single points on the same structures for 1099 steps of smaller fragments without spin. Its barriers differed from our DFT code's by a mean 0.004 eV (0.6% of their mean size), and by at most 0.03."], "outcome": "The top is a saddle that was converged on DFT's forces, with a negative curvature along its mode. DFT relaxations from its two sides gave the structures before and after it. Those could stop at 0.05 eV/Å, so either may be a shelf and no true minimum.", "top_above_the_reactants_eV": {"rev-vdW-DF2": 0.35, "r²SCAN+rVV10": 0.33, "optB88-vdW": 0.32, "RPBE": 0.08, "range": "0.27 eV, 100% of their mean size (0.03 eV without RPBE)"}, "reaction_energy_eV": {"rev-vdW-DF2": 0.01, "r²SCAN+rVV10": -0.02, "optB88-vdW": -0.04, "RPBE": -0.26, "range": "0.27 eV, of values near zero (0.05 eV without RPBE)", "signs": "too near zero to tell"}, "rates": {"about": "By transition-state theory, at kT/h over the highest in free energy of the top and the two sides, with no tunnelling, diffusion or count of equivalent paths. Where two fragments meet, a constant is per site, and is to be multiplied by both coverages. The adsorbate's atoms vibrate harmonically on a rigid slab, with imaginary modes and those under 50 cm⁻¹ raised to that, which understates the entropy of what is loosely bound.", "°C": [200, 300, 400], "forward": {"rev-vdW-DF2_zero_point_change_to_the_top_eV": -0.03, "rev-vdW-DF2_prefactor_over_the_top_at_300_°C_per_s": "4.2e+13", "log10_rate_constant_per_s": {"rev-vdW-DF2": [10.1, 10.8, 11.2], "r²SCAN+rVV10": [10.3, 11.0, 11.4], "optB88-vdW": [10.5, 11.1, 11.5], "RPBE": [13.0, 13.1, 13.1], "range": [2.9, 2.3, 1.9], "range_without_RPBE": [0.4, 0.3, 0.3]}}, "backward": {"rev-vdW-DF2_zero_point_change_to_the_top_eV": -0.01, "rev-vdW-DF2_prefactor_over_the_top_at_300_°C_per_s": "4.8e+12", "log10_rate_constant_per_s": {"rev-vdW-DF2": [9.1, 9.7, 10.2], "r²SCAN+rVV10": [9.0, 9.6, 10.1], "optB88-vdW": [8.9, 9.6, 10.1], "RPBE": [9.1, 9.7, 10.1], "range": [0.2, 0.1, 0.1], "range_without_RPBE": [0.2, 0.1, 0.1]}}}, "in_rev-vdW-DF2": {"apart": {"cyclo[CH(SiH2)CHCHCHCH]*": "Si to 2 Hf and 1 Si; H to 1 Hf; C to 1 Si; C to 2 Hf; C to 1 Hf", "H*": "H to 2 Hf", "cyclo[CH(SiH)CHCHCHCH]*": "Si to 2 Hf and 1 Si; H to 1 Hf; C to 1 Hf"}, "along_the_path": {"before": {"eV_against_the_top_on_the_structures_mesh": -0.32, "parting_Si1–H2_Å": 1.57, "bonded": "Si to 2 Hf and 1 Si; H to 1 Hf (×2); C to 1 Hf"}, "top": {"eV_against_the_top_on_the_structures_mesh": 0.0, "parting_Si1–H2_Å": 1.76, "bonded": "Si to 2 Hf and 1 Si; H to 1 Hf (×2)"}, "after": {"eV_against_the_top_on_the_structures_mesh": -0.12, "parting_Si1–H2_Å": 2.2, "bonded": "Si to 2 Hf and 1 Si; H to 2 Hf; H to 1 Hf"}}, "at_the_top": {"bonds_to_the_slab_Å": {"Si1–Si(s)": [2.33], "Si1–Hf(s)": [2.65, 2.79], "H2–Hf(s)": [1.92], "H3–Hf(s)": [2.12]}, "own_bonds_Å": {"Si1–H2": 1.76, "Si1–H3": 1.65, "Si1–C4": 1.96, "C4–C6": 1.49, "C6–C8": 1.36, "C8–C10": 1.45, "C4–C12": 1.5, "C10–C12": 1.38}, "bader_charge_e": -0.71, "bader_charges_e": {"Si1": 1.13, "C4": -0.56, "C6": -0.05, "C8": -0.04, "C10": -0.12, "C12": -0.14}, "work_function_eV": {"clean": 4.4, "with_it": 3.95}, "d_band_centre_of_the_bonded_atoms_when_clean_eV": 1.42, "largest_move_of_a_slab_atom_Å": 0.3, "wavenumbers_cm-1": "440i 64 76 107 132 197 206 283 303 426 508 555 667 709 741 792 802 859 894 908 953 960 979 1010 1017 1067 1090 1190 1261 1357 1381 1425 1516 1554 2962 3074 3106 3108 3128", "structure_Å": "Si1 0.00 0.00 1.41; H2 -1.19 -1.16 0.84; H3 1.37 0.88 1.72; C4 -1.17 0.33 2.94; H5 -0.77 -0.23 3.80; C6 -1.31 1.80 3.13; H7 -0.49 2.45 3.42; C8 -2.57 2.19 2.78; H9 -2.94 3.21 2.75; C10 -3.35 1.02 2.43; H11 -4.42 1.02 2.23; C12 -2.55 -0.10 2.52; H13 -2.88 -1.14 2.49; Hf(s) -0.28 -1.37 -0.84; Hf(s) 1.82 1.18 -0.33; Si(s) -0.99 1.36 -0.20"}}, "run_times": ["a search for a fragment's poses with the learned potential PET-MAD (61 atoms): 490 s on 16 vCPUs (AMD EPYC).", "a search for a step's saddles with the learned potential PET-MAD (61 atoms): 264 s on 16 vCPUs (Intel Xeon).", "rev-vdW-DF2 search for a saddle and its ends in our DFT code, with the learned potential PET-MAD choosing the steps, 2 runs (61 atoms): 196 to 1,044 s each on 16 vCPUs (AMD EPYC, Intel Xeon).", "rev-vdW-DF2 relaxation of a slab in our DFT code (48 atoms): 69 s on 16 vCPUs (Intel Xeon).", "rev-vdW-DF2 single point on a slab in our DFT code, with a search for lower electronic states, 3 runs (48 to 61 atoms): 25 to 248 s each on 16 vCPUs (Intel Xeon).", "r²SCAN+rVV10 single point on a slab in our DFT code, with a search for lower electronic states, 2 runs (48 to 61 atoms): 90 to 121 s each on 16 vCPUs (AMD EPYC, Intel Xeon).", "optB88-vdW single point on a slab in our DFT code, with a search for lower electronic states, 2 runs (48 to 61 atoms): 50 to 94 s each on 16 vCPUs (AMD EPYC, Intel Xeon).", "RPBE single point on a slab in our DFT code, with a search for lower electronic states, 2 runs (48 to 61 atoms): 24 to 50 s each on 16 vCPUs (AMD EPYC).", "searches for saddles and their ends with a learned potential, and not DFT (61 atoms): 16 s on one shared H100.", "rev-vdW-DF2 force constants of an adsorbate by finite differences in our DFT code, 3 runs (61 atoms): 312 to 602 s each on 16 vCPUs (AMD EPYC, Intel Xeon)."]}